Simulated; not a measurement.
{"series": "On surfaces of AlF₃, a metal atom takes 3 H in exchange for the surface's halide", "what_changes": "the face or the site", "about": "These values are gathered from the members' own records, and the series may have further members that aren't given here. A pair of members is compared in the methods that have both. The methods disagree on it if two put it in opposite orders, each by more than any stated margin, and it's otherwise too close to tell if one is within that margin. Signs are counted likewise. A percentage is null where the mean size is within the margin. Agreement between methods doesn't show that they're right.", "quantities": [{"quantity": "the energy to take up the last ligand from its acid, in eV", "methods_and_checks": ["A model of a step in thermal atomic layer etching. Materials and reagents are varied systematically, so this pair needn't be a known or workable etch. Each value is the energy of its equation's right side less the left, so a large positive one is a very unfavourable step. What isn't in square brackets is a gas. Each gas is the one written molecule, though some would condense or form dimers, as those of Al and Ga do strongly. Plane-wave PAW DFT, with no zero-point terms. Learned potentials proposed the structures, r²SCAN+rVV10 converged them, and any other method is a single point on those. RPBE has no dispersion term, so can put a state that dispersion binds, as it does a large adsorbed molecule, far too high. This sort missed our check against the temperatures at which chlorosilanes and TiCl₄ begin to etch fluoride powders, which tests only an order. Over 17 cases, the energy of an atom's whole removal from one flat face in r²SCAN+rVV10 put 28 of 38 like pairs (74%) in the measured order, where the mark was 75% and chance gives 50%. Those cases rest on seven slabs, and no other ligand or sort of surface was tested. With two or more ligands on the atom, one search alone can miss a far lower form. "], "members": [{"member": "amorphous AlF₃", "note": "[Al with 2 H] + H₂ → [Al with 3 H] + HF. Its own record lists a doubt.", "r²SCAN+rVV10": 2.35, "HSE06-D3(BJ)": 2.09, "rev-vdW-DF2": 2.14, "RPBE": 1.87, "ωB97M-V": 2.26}, {"member": "α-AlF₃(01-12) at its fivefold site", "note": "[Al with 2 H] + H₂ → [Al with 3 H] + HF. With 2 H, a form with a ligand on a neighbouring atom may lie lower. With 2 H, 1 H lies under the surface, and no way there was calculated. So that state's energy isn't that of binding on top. With 3 H, a form with a ligand on a neighbouring atom may lie lower. With 3 H, 1 H lies under the surface, and no way there was calculated. So that state's energy isn't that of binding on top.", "r²SCAN+rVV10": 2.38, "HSE06-D3(BJ)": 2.1, "rev-vdW-DF2": 2.17, "RPBE": 1.86, "ωB97M-V": 2.3}, {"member": "α-AlF₃(01-12) at its sixfold site", "note": "[Al with 2 H] + H₂ → [Al with 3 H] + HF. With 2 H, a form with a ligand on a neighbouring atom may lie lower. With 3 H, a form with a ligand on a neighbouring atom may lie lower.", "r²SCAN+rVV10": 2.32, "HSE06-D3(BJ)": 2.05, "rev-vdW-DF2": 2.11, "RPBE": 1.83, "ωB97M-V": 2.24}, {"member": "α-AlF₃(01-12) with one added AlF₃ unit", "note": "[Al with 2 H] + H₂ → [Al with 3 H] + HF. With 3 H, a form with a ligand on a neighbouring atom may lie lower. By a learned potential, the surface with 2 H on its Al atom and 2 F fewer is metastable by about 0.2 eV.", "r²SCAN+rVV10": 2.37, "HSE06-D3(BJ)": 2.11, "rev-vdW-DF2": 2.2, "RPBE": 1.95, "ωB97M-V": 2.3}, {"member": "α-AlF₃(11-20)", "note": "[Al with 2 H] + H₂ → [Al with 3 H] + HF. With 3 H, 1 H lies under the surface, and no way there was calculated. So that state's energy isn't that of binding on top. By a learned potential, the surface with 3 H on its Al atom and 3 F fewer is metastable by about 0.6 eV.", "r²SCAN+rVV10": 2.34, "HSE06-D3(BJ)": 2.06, "rev-vdW-DF2": 2.14, "RPBE": 1.85, "ωB97M-V": 2.25}], "agreement": {"margin": 0.03, "all methods but RPBE": {"on_each_member's_sign": {"agree": 5, "disagree": 0}, "on_each_pair's_order": {"agree": 2, "disagree": 0, "too_close_to_tell": 8}}, "all methods": {"on_each_member's_sign": {"agree": 5, "disagree": 0}, "on_each_pair's_order": {"agree": 1, "disagree": 0, "too_close_to_tell": 9}}, "HSE06-D3(BJ) against r²SCAN+rVV10": {"on_each_member's_sign": {"agree": 5, "disagree": 0}, "on_each_pair's_order": {"agree": 3, "disagree": 0, "too_close_to_tell": 7}, "mean_difference": -0.27, "mean_absolute_difference_as_percent_of_the_mean_size": 11.5, "mean_absolute_difference_in_changes_between_members_as_percent_of_their_mean_size": 40.0}, "rev-vdW-DF2 against r²SCAN+rVV10": {"on_each_member's_sign": {"agree": 5, "disagree": 0}, "on_each_pair's_order": {"agree": 2, "disagree": 0, "too_close_to_tell": 8}, "mean_difference": -0.2, "mean_absolute_difference_as_percent_of_the_mean_size": 8.5, "mean_absolute_difference_in_changes_between_members_as_percent_of_their_mean_size": 60.0}, "ωB97M-V against r²SCAN+rVV10": {"on_each_member's_sign": {"agree": 5, "disagree": 0}, "on_each_pair's_order": {"agree": 3, "disagree": 0, "too_close_to_tell": 7}, "mean_difference": -0.082, "mean_absolute_difference_as_percent_of_the_mean_size": 3.5, "mean_absolute_difference_in_changes_between_members_as_percent_of_their_mean_size": 33.3}, "RPBE against r²SCAN+rVV10": {"on_each_member's_sign": {"agree": 5, "disagree": 0}, "on_each_pair's_order": {"agree": 1, "disagree": 0, "too_close_to_tell": 9}, "mean_difference": -0.48, "mean_absolute_difference_as_percent_of_the_mean_size": 20.4, "mean_absolute_difference_in_changes_between_members_as_percent_of_their_mean_size": 140.0}}}, {"quantity": "the energy for the atom to leave with its ligands, in eV", "methods_and_checks": ["A model of a step in thermal atomic layer etching. Materials and reagents are varied systematically, so this pair needn't be a known or workable etch. Each value is the energy of its equation's right side less the left, so a large positive one is a very unfavourable step. What isn't in square brackets is a gas. Each gas is the one written molecule, though some would condense or form dimers, as those of Al and Ga do strongly. Plane-wave PAW DFT, with no zero-point terms. Learned potentials proposed the structures, r²SCAN+rVV10 converged them, and any other method is a single point on those. RPBE has no dispersion term, so can put a state that dispersion binds, as it does a large adsorbed molecule, far too high. This sort missed our check against the temperatures at which chlorosilanes and TiCl₄ begin to etch fluoride powders, which tests only an order. Over 17 cases, the energy of an atom's whole removal from one flat face in r²SCAN+rVV10 put 28 of 38 like pairs (74%) in the measured order, where the mark was 75% and chance gives 50%. Those cases rest on seven slabs, and no other ligand or sort of surface was tested. With two or more ligands on the atom, one search alone can miss a far lower form. "], "members": [{"member": "amorphous AlF₃", "note": "[Al with 3 H] → [vacancy] + AlH₃. Its own record lists a doubt.", "r²SCAN+rVV10": 3.28, "HSE06-D3(BJ)": 3.03, "rev-vdW-DF2": 2.9, "RPBE": 2.02, "ωB97M-V": 3.1}, {"member": "α-AlF₃(01-12) at its fivefold site", "note": "[Al with 3 H] → [vacancy] + AlH₃. With 3 H, a form with a ligand on a neighbouring atom may lie lower. With 3 H, 1 H lies under the surface, and no way there was calculated. So that state's energy isn't that of binding on top. In r²SCAN+rVV10 the vacancy can heal by 0.7 eV.", "r²SCAN+rVV10": 3.92, "HSE06-D3(BJ)": 3.78, "rev-vdW-DF2": 3.41, "RPBE": 2.46, "ωB97M-V": 3.68}, {"member": "α-AlF₃(01-12) at its sixfold site", "note": "[Al with 3 H] → [vacancy] + AlH₃. With 3 H, a form with a ligand on a neighbouring atom may lie lower. In r²SCAN+rVV10 the vacancy can heal by 0.8 eV.", "r²SCAN+rVV10": 4.45, "HSE06-D3(BJ)": 4.23, "rev-vdW-DF2": 3.87, "RPBE": 2.79, "ωB97M-V": 4.23}, {"member": "α-AlF₃(01-12) with one added AlF₃ unit", "note": "[Al with 3 H] → [vacancy] + AlH₃. With 3 H, a form with a ligand on a neighbouring atom may lie lower.", "r²SCAN+rVV10": 2.4, "HSE06-D3(BJ)": 2.27, "rev-vdW-DF2": 2.03, "RPBE": 1.31, "ωB97M-V": 2.2}, {"member": "α-AlF₃(11-20)", "note": "[Al with 3 H] → [vacancy] + AlH₃. With 3 H, 1 H lies under the surface, and no way there was calculated. So that state's energy isn't that of binding on top. By a learned potential, the surface with 3 H on its Al atom and 3 F fewer is metastable by about 0.6 eV. In r²SCAN+rVV10 the vacancy can heal by 0.9 eV.", "r²SCAN+rVV10": 3.12, "HSE06-D3(BJ)": 2.99, "rev-vdW-DF2": 2.7, "RPBE": 1.81, "ωB97M-V": 2.91}], "agreement": {"margin": 0.03, "all methods but RPBE": {"on_each_member's_sign": {"agree": 5, "disagree": 0}, "on_each_pair's_order": {"agree": 10, "disagree": 0}}, "all methods": {"on_each_member's_sign": {"agree": 5, "disagree": 0}, "on_each_pair's_order": {"agree": 10, "disagree": 0}}, "HSE06-D3(BJ) against r²SCAN+rVV10": {"on_each_member's_sign": {"agree": 5, "disagree": 0}, "on_each_pair's_order": {"agree": 10, "disagree": 0}, "mean_difference": -0.174, "mean_absolute_difference_as_percent_of_the_mean_size": 5.1, "mean_absolute_difference_in_changes_between_members_as_percent_of_their_mean_size": 6.7}, "rev-vdW-DF2 against r²SCAN+rVV10": {"on_each_member's_sign": {"agree": 5, "disagree": 0}, "on_each_pair's_order": {"agree": 10, "disagree": 0}, "mean_difference": -0.452, "mean_absolute_difference_as_percent_of_the_mean_size": 13.2, "mean_absolute_difference_in_changes_between_members_as_percent_of_their_mean_size": 11.2}, "ωB97M-V against r²SCAN+rVV10": {"on_each_member's_sign": {"agree": 5, "disagree": 0}, "on_each_pair's_order": {"agree": 10, "disagree": 0}, "mean_difference": -0.21, "mean_absolute_difference_as_percent_of_the_mean_size": 6.1, "mean_absolute_difference_in_changes_between_members_as_percent_of_their_mean_size": 2.9}, "RPBE against r²SCAN+rVV10": {"on_each_member's_sign": {"agree": 5, "disagree": 0}, "on_each_pair's_order": {"agree": 10, "disagree": 0}, "mean_difference": -1.36, "mean_absolute_difference_as_percent_of_the_mean_size": 39.5, "mean_absolute_difference_in_changes_between_members_as_percent_of_their_mean_size": 27.3}}}, {"quantity": "the energy of the whole removal from this site, in eV", "methods_and_checks": ["A model of a step in thermal atomic layer etching. Materials and reagents are varied systematically, so this pair needn't be a known or workable etch. Each value is the energy of its equation's right side less the left, so a large positive one is a very unfavourable step. What isn't in square brackets is a gas. Each gas is the one written molecule, though some would condense or form dimers, as those of Al and Ga do strongly. Plane-wave PAW DFT, with no zero-point terms. Learned potentials proposed the structures, r²SCAN+rVV10 converged them, and any other method is a single point on those. RPBE has no dispersion term, so can put a state that dispersion binds, as it does a large adsorbed molecule, far too high. This sort missed our check against the temperatures at which chlorosilanes and TiCl₄ begin to etch fluoride powders, which tests only an order. Over 17 cases, the energy of an atom's whole removal from one flat face in r²SCAN+rVV10 put 28 of 38 like pairs (74%) in the measured order, where the mark was 75% and chance gives 50%. Those cases rest on seven slabs, and no other ligand or sort of surface was tested. With two or more ligands on the atom, one search alone can miss a far lower form. "], "members": [{"member": "amorphous AlF₃", "note": "[surface] + 3 H₂ → [vacancy] + AlH₃ + 3 HF. Its own record lists a doubt.", "r²SCAN+rVV10": 9.74, "HSE06-D3(BJ)": 8.75, "rev-vdW-DF2": 8.79, "RPBE": 7.23, "ωB97M-V": 9.25}, {"member": "α-AlF₃(01-12) at its fivefold site", "note": "[surface] + 3 H₂ → [vacancy] + AlH₃ + 3 HF. In r²SCAN+rVV10 the vacancy can heal by 0.7 eV.", "r²SCAN+rVV10": 11.04, "HSE06-D3(BJ)": 10.05, "rev-vdW-DF2": 9.87, "RPBE": 8.04, "ωB97M-V": 10.51}, {"member": "α-AlF₃(01-12) at its sixfold site", "note": "[surface] + 3 H₂ → [vacancy] + AlH₃ + 3 HF. In r²SCAN+rVV10 the vacancy can heal by 0.8 eV.", "r²SCAN+rVV10": 11.1, "HSE06-D3(BJ)": 10.12, "rev-vdW-DF2": 9.92, "RPBE": 8.12, "ωB97M-V": 10.57}, {"member": "α-AlF₃(01-12) with one added AlF₃ unit", "note": "[surface] + 3 H₂ → [vacancy] + AlH₃ + 3 HF.", "r²SCAN+rVV10": 8.86, "HSE06-D3(BJ)": 8.01, "rev-vdW-DF2": 7.96, "RPBE": 6.61, "ωB97M-V": 8.37}, {"member": "α-AlF₃(11-20)", "note": "[surface] + 3 H₂ → [vacancy] + AlH₃ + 3 HF. In r²SCAN+rVV10 the vacancy can heal by 0.9 eV.", "r²SCAN+rVV10": 9.62, "HSE06-D3(BJ)": 8.72, "rev-vdW-DF2": 8.63, "RPBE": 7.03, "ωB97M-V": 9.11}], "agreement": {"margin": 0.03, "all methods but RPBE": {"on_each_member's_sign": {"agree": 5, "disagree": 0}, "on_each_pair's_order": {"agree": 9, "disagree": 0, "too_close_to_tell": 1}}, "all methods": {"on_each_member's_sign": {"agree": 5, "disagree": 0}, "on_each_pair's_order": {"agree": 9, "disagree": 0, "too_close_to_tell": 1}}, "HSE06-D3(BJ) against r²SCAN+rVV10": {"on_each_member's_sign": {"agree": 5, "disagree": 0}, "on_each_pair's_order": {"agree": 9, "disagree": 0, "too_close_to_tell": 1}, "mean_difference": -0.942, "mean_absolute_difference_as_percent_of_the_mean_size": 9.4, "mean_absolute_difference_in_changes_between_members_as_percent_of_their_mean_size": 6.3}, "rev-vdW-DF2 against r²SCAN+rVV10": {"on_each_member's_sign": {"agree": 5, "disagree": 0}, "on_each_pair's_order": {"agree": 10, "disagree": 0}, "mean_difference": -1.04, "mean_absolute_difference_as_percent_of_the_mean_size": 10.3, "mean_absolute_difference_in_changes_between_members_as_percent_of_their_mean_size": 13.2}, "ωB97M-V against r²SCAN+rVV10": {"on_each_member's_sign": {"agree": 5, "disagree": 0}, "on_each_pair's_order": {"agree": 10, "disagree": 0}, "mean_difference": -0.51, "mean_absolute_difference_as_percent_of_the_mean_size": 5.1, "mean_absolute_difference_in_changes_between_members_as_percent_of_their_mean_size": 2.0}, "RPBE against r²SCAN+rVV10": {"on_each_member's_sign": {"agree": 5, "disagree": 0}, "on_each_pair's_order": {"agree": 10, "disagree": 0}, "mean_difference": -2.67, "mean_absolute_difference_as_percent_of_the_mean_size": 26.5, "mean_absolute_difference_in_changes_between_members_as_percent_of_their_mean_size": 33.4}}}, {"quantity": "the energy to take up the last ligand from another reagent, in eV", "methods_and_checks": ["A model of a step in thermal atomic layer etching. Materials and reagents are varied systematically, so this pair needn't be a known or workable etch. Each value is the energy of its equation's right side less the left, so a large positive one is a very unfavourable step. What isn't in square brackets is a gas. Each gas is the one written molecule, though some would condense or form dimers, as those of Al and Ga do strongly. Plane-wave PAW DFT, with no zero-point terms. Learned potentials proposed the structures, r²SCAN+rVV10 converged them, and any other method is a single point on those. RPBE has no dispersion term, so can put a state that dispersion binds, as it does a large adsorbed molecule, far too high. This sort missed our check against the temperatures at which chlorosilanes and TiCl₄ begin to etch fluoride powders, which tests only an order. Over 17 cases, the energy of an atom's whole removal from one flat face in r²SCAN+rVV10 put 28 of 38 like pairs (74%) in the measured order, where the mark was 75% and chance gives 50%. Those cases rest on seven slabs, and no other ligand or sort of surface was tested. With two or more ligands on the atom, one search alone can miss a far lower form. "], "members": [{"member": "amorphous AlF₃", "note": "[Al with 2 H] + SiH₄ → [Al with 3 H] + SiH₃F. Its own record lists a doubt.", "r²SCAN+rVV10": 1.2, "HSE06-D3(BJ)": 1.09, "rev-vdW-DF2": 1.04, "RPBE": 0.9, "ωB97M-V": 1.16}, {"member": "α-AlF₃(01-12) at its fivefold site", "note": "[Al with 2 H] + SiH₄ → [Al with 3 H] + SiH₃F. With 2 H, a form with a ligand on a neighbouring atom may lie lower. With 2 H, 1 H lies under the surface, and no way there was calculated. So that state's energy isn't that of binding on top. With 3 H, a form with a ligand on a neighbouring atom may lie lower. With 3 H, 1 H lies under the surface, and no way there was calculated. So that state's energy isn't that of binding on top.", "r²SCAN+rVV10": 1.23, "HSE06-D3(BJ)": 1.1, "rev-vdW-DF2": 1.07, "RPBE": 0.89, "ωB97M-V": 1.2}, {"member": "α-AlF₃(01-12) at its sixfold site", "note": "[Al with 2 H] + SiH₄ → [Al with 3 H] + SiH₃F. With 2 H, a form with a ligand on a neighbouring atom may lie lower. With 3 H, a form with a ligand on a neighbouring atom may lie lower.", "r²SCAN+rVV10": 1.17, "HSE06-D3(BJ)": 1.05, "rev-vdW-DF2": 1.01, "RPBE": 0.85, "ωB97M-V": 1.13}, {"member": "α-AlF₃(01-12) with one added AlF₃ unit", "note": "[Al with 2 H] + SiH₄ → [Al with 3 H] + SiH₃F. With 3 H, a form with a ligand on a neighbouring atom may lie lower. By a learned potential, the surface with 2 H on its Al atom and 2 F fewer is metastable by about 0.2 eV.", "r²SCAN+rVV10": 1.22, "HSE06-D3(BJ)": 1.11, "rev-vdW-DF2": 1.1, "RPBE": 0.98, "ωB97M-V": 1.2}, {"member": "α-AlF₃(11-20)", "note": "[Al with 2 H] + SiH₄ → [Al with 3 H] + SiH₃F. With 3 H, 1 H lies under the surface, and no way there was calculated. So that state's energy isn't that of binding on top. By a learned potential, the surface with 3 H on its Al atom and 3 F fewer is metastable by about 0.6 eV.", "r²SCAN+rVV10": 1.19, "HSE06-D3(BJ)": 1.06, "rev-vdW-DF2": 1.03, "RPBE": 0.88, "ωB97M-V": 1.15}], "agreement": {"margin": 0.03, "all methods but RPBE": {"on_each_member's_sign": {"agree": 5, "disagree": 0}, "on_each_pair's_order": {"agree": 3, "disagree": 0, "too_close_to_tell": 7}}, "all methods": {"on_each_member's_sign": {"agree": 5, "disagree": 0}, "on_each_pair's_order": {"agree": 2, "disagree": 0, "too_close_to_tell": 8}}, "HSE06-D3(BJ) against r²SCAN+rVV10": {"on_each_member's_sign": {"agree": 5, "disagree": 0}, "on_each_pair's_order": {"agree": 3, "disagree": 0, "too_close_to_tell": 7}, "mean_difference": -0.12, "mean_absolute_difference_as_percent_of_the_mean_size": 10.0, "mean_absolute_difference_in_changes_between_members_as_percent_of_their_mean_size": 40.0}, "rev-vdW-DF2 against r²SCAN+rVV10": {"on_each_member's_sign": {"agree": 5, "disagree": 0}, "on_each_pair's_order": {"agree": 3, "disagree": 0, "too_close_to_tell": 7}, "mean_difference": -0.152, "mean_absolute_difference_as_percent_of_the_mean_size": 12.6, "mean_absolute_difference_in_changes_between_members_as_percent_of_their_mean_size": 53.3}, "ωB97M-V against r²SCAN+rVV10": {"on_each_member's_sign": {"agree": 5, "disagree": 0}, "on_each_pair's_order": {"agree": 3, "disagree": 0, "too_close_to_tell": 7}, "mean_difference": -0.034, "mean_absolute_difference_as_percent_of_the_mean_size": 2.8, "mean_absolute_difference_in_changes_between_members_as_percent_of_their_mean_size": 33.3}, "RPBE against r²SCAN+rVV10": {"on_each_member's_sign": {"agree": 5, "disagree": 0}, "on_each_pair's_order": {"agree": 2, "disagree": 0, "too_close_to_tell": 8}, "mean_difference": -0.302, "mean_absolute_difference_as_percent_of_the_mean_size": 25.1, "mean_absolute_difference_in_changes_between_members_as_percent_of_their_mean_size": 146.7}}}, {"quantity": "the energy of the whole removal from this site by that reagent, in eV", "methods_and_checks": ["A model of a step in thermal atomic layer etching. Materials and reagents are varied systematically, so this pair needn't be a known or workable etch. Each value is the energy of its equation's right side less the left, so a large positive one is a very unfavourable step. What isn't in square brackets is a gas. Each gas is the one written molecule, though some would condense or form dimers, as those of Al and Ga do strongly. Plane-wave PAW DFT, with no zero-point terms. Learned potentials proposed the structures, r²SCAN+rVV10 converged them, and any other method is a single point on those. RPBE has no dispersion term, so can put a state that dispersion binds, as it does a large adsorbed molecule, far too high. This sort missed our check against the temperatures at which chlorosilanes and TiCl₄ begin to etch fluoride powders, which tests only an order. Over 17 cases, the energy of an atom's whole removal from one flat face in r²SCAN+rVV10 put 28 of 38 like pairs (74%) in the measured order, where the mark was 75% and chance gives 50%. Those cases rest on seven slabs, and no other ligand or sort of surface was tested. With two or more ligands on the atom, one search alone can miss a far lower form. "], "members": [{"member": "amorphous AlF₃", "note": "[surface] + 3 SiH₄ → [vacancy] + AlH₃ + 3 SiH₃F. Its own record lists a doubt.", "r²SCAN+rVV10": 6.26, "HSE06-D3(BJ)": 5.75, "rev-vdW-DF2": 5.49, "RPBE": 4.31, "ωB97M-V": 5.94}, {"member": "α-AlF₃(01-12) at its fivefold site", "note": "[surface] + 3 SiH₄ → [vacancy] + AlH₃ + 3 SiH₃F. In r²SCAN+rVV10 the vacancy can heal by 0.7 eV.", "r²SCAN+rVV10": 7.57, "HSE06-D3(BJ)": 7.05, "rev-vdW-DF2": 6.56, "RPBE": 5.12, "ωB97M-V": 7.2}, {"member": "α-AlF₃(01-12) at its sixfold site", "note": "[surface] + 3 SiH₄ → [vacancy] + AlH₃ + 3 SiH₃F. In r²SCAN+rVV10 the vacancy can heal by 0.8 eV.", "r²SCAN+rVV10": 7.63, "HSE06-D3(BJ)": 7.12, "rev-vdW-DF2": 6.62, "RPBE": 5.2, "ωB97M-V": 7.26}, {"member": "α-AlF₃(01-12) with one added AlF₃ unit", "note": "[surface] + 3 SiH₄ → [vacancy] + AlH₃ + 3 SiH₃F.", "r²SCAN+rVV10": 5.39, "HSE06-D3(BJ)": 5.01, "rev-vdW-DF2": 4.66, "RPBE": 3.7, "ωB97M-V": 5.06}, {"member": "α-AlF₃(11-20)", "note": "[surface] + 3 SiH₄ → [vacancy] + AlH₃ + 3 SiH₃F. In r²SCAN+rVV10 the vacancy can heal by 0.9 eV.", "r²SCAN+rVV10": 6.15, "HSE06-D3(BJ)": 5.73, "rev-vdW-DF2": 5.33, "RPBE": 4.11, "ωB97M-V": 5.8}], "agreement": {"margin": 0.03, "all methods but RPBE": {"on_each_member's_sign": {"agree": 5, "disagree": 0}, "on_each_pair's_order": {"agree": 9, "disagree": 0, "too_close_to_tell": 1}}, "all methods": {"on_each_member's_sign": {"agree": 5, "disagree": 0}, "on_each_pair's_order": {"agree": 9, "disagree": 0, "too_close_to_tell": 1}}, "HSE06-D3(BJ) against r²SCAN+rVV10": {"on_each_member's_sign": {"agree": 5, "disagree": 0}, "on_each_pair's_order": {"agree": 9, "disagree": 0, "too_close_to_tell": 1}, "mean_difference": -0.468, "mean_absolute_difference_as_percent_of_the_mean_size": 7.1, "mean_absolute_difference_in_changes_between_members_as_percent_of_their_mean_size": 6.3}, "rev-vdW-DF2 against r²SCAN+rVV10": {"on_each_member's_sign": {"agree": 5, "disagree": 0}, "on_each_pair's_order": {"agree": 10, "disagree": 0}, "mean_difference": -0.868, "mean_absolute_difference_as_percent_of_the_mean_size": 13.2, "mean_absolute_difference_in_changes_between_members_as_percent_of_their_mean_size": 13.6}, "ωB97M-V against r²SCAN+rVV10": {"on_each_member's_sign": {"agree": 5, "disagree": 0}, "on_each_pair's_order": {"agree": 10, "disagree": 0}, "mean_difference": -0.348, "mean_absolute_difference_as_percent_of_the_mean_size": 5.3, "mean_absolute_difference_in_changes_between_members_as_percent_of_their_mean_size": 2.4}, "RPBE against r²SCAN+rVV10": {"on_each_member's_sign": {"agree": 5, "disagree": 0}, "on_each_pair's_order": {"agree": 10, "disagree": 0}, "mean_difference": -2.11, "mean_absolute_difference_as_percent_of_the_mean_size": 32.0, "mean_absolute_difference_in_changes_between_members_as_percent_of_their_mean_size": 33.9}}}]}